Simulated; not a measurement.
{"formula": "Tm2S3", "space_group": "Ia-3", "property": "relaxed structure and ground state", "method": {"name": "r²SCAN+D4", "program": "our DFT code", "in_general": "The crystal is relaxed with density functional theory in our DFT code, a plane-wave PAW code, using r²SCAN+D4, with spin. That is r²SCAN, a meta-GGA functional, with the D4 correction for dispersion forces. DFT starts from a learned potential's guess (PET-MAD or PET-OMat) where that lies near the starting structure, and from the starting structure too where the guess goes far. A few collinear magnetic orders are tried wherever a moment survives, and the relaxation keeps the starting symmetry unless such an order lowers it. All this is at 0 K, for perfectly ordered crystals, without zero-point energy, spin–orbit coupling or a Hubbard U. D4 adds an attraction between pairs of atoms, whose strength goes by their elements, their numbers of neighbours and their estimated charges, and a term for triples. For many elements the pairs' strength can change abruptly with the number of neighbours, which put steps of up to 40 meV per atom in the energies of their measured crystals as we scaled the cells. Such steps turned up with Be, Na, Mg, K, Ca, Cr, Mn, Fe, Co, Ni, Rb, Sr, Tc, Ru, Pd, In, Sn, Cs, Ba, Eu, Re, Os, Tl and Pb, though seldom with some of them. Smaller ones, of up to about 7 meV per atom, also turned up with some of the other elements, most often Mo and W.", "caveats": ["Tm's empty 4f level may really lie below the conduction band, and narrow the gap.", "Holding 4f in the core leaves false steps in formation energy. Beyond La's own error against measurement, our sesquioxides in plain r²SCAN are bound too weakly by 0.4 eV for each Pr, 0.25 for Nd and 0.1 for Sm, and too strongly by up to 0.1 for Tb to Er and 0.2 for Tm.", "The steps are smaller in alloys. The energy above competing phases mostly cancels these steps. A frozen 4f shell overstates the lanthanides' contraction. In our r²SCAN tests against measured cells, insulators' volumes were typically 2% too large with Pr or Nd and 1 to 2% too small with Dy to Tm, against 0.5% too large with Y, La or Lu.", "Our PAW files hold the 4f electrons of Tm in the core, as those of a trivalent ion, so its 4f moments and levels are left out unless a method treats that shell by name."]}, "notes": ["Tm is calculated as trivalent, with its 4f electrons held in the core, so their moment and levels are left out. Its PAW file is pslibrary's, regenerated by Quantum ESPRESSO 7.5's atomic code with an added f projector that was set by agreement with VASP.", "Holding 4f in the core leaves false steps in formation energy. Beyond La's own error against measurement, our sesquioxides in plain r²SCAN are bound too weakly by 0.4 eV for each Pr, 0.25 for Nd and 0.1 for Sm, and too strongly by up to 0.1 for Tb to Er and 0.2 for Tm. Gd's and Lu's, with 4f in the valence, are 0.15 and 0.2 too weak on that scale. The steps are smaller in alloys. The energy above competing phases mostly cancels these steps. A frozen 4f shell overstates the lanthanides' contraction. In our r²SCAN tests against measured cells, insulators' volumes were typically 2% too large with Pr or Nd and 1 to 2% too small with Dy to Tm, against 0.5% too large with Y, La or Lu. Tm's empty 4f level may really lie below the conduction band, and narrow the gap."], "values": {"volume_Å3_per_atom": 24.13, "density_g_per_cm3": 5.97, "formation_energy_eV_per_atom": -2.418, "band_gap_eV": 2.61, "least_direct_gap_eV": 2.61, "magnetic_order_without_4f_moments": "none"}, "structure": {"cell": {"a": 12.452}, "sites": [["Tm", "8a", 0, 0, 0], ["Tm", "24d", 0.2981, 0, 0.25], ["S", "48e", 0.0891, 0.1437, 0.6334]], "relaxed_in": "r²SCAN+D4", "starting_structure": "a measured one from the Crystallography Open Database", "before_relaxation": {"space_group": "Ia-3", "cell": {"a": 12.489}, "sites": [["Tm", "8a", 0, 0, 0], ["Tm", "24d", 0.2978, 0, 0.25], ["S", "48e", 0.0891, 0.1438, 0.6334]]}}, "measured": ["Measured at an unlisted temperature: a = 12.489 Å (Zhurnal Neorganicheskoi Khimii 35, 869, 1990; COD 1537163). The relaxed volume is 0.9% smaller. In the measured cell, the relaxed fractional coordinates put every atom within 0.01 Å of its measured place."], "notes_on_the_results": {"notes": ["Relaxed Tm₂S₃: space group Ia-3, 40 atoms in the primitive cell, 24.13 Å³ per atom, 5.97 g/cm³", "Neighbours: Tm1 has 6 S at 2.68 Å [TmS₆ octahedron, angles 83 to 97°]. Tm2 has 6 S (2 at 2.68 and 4 at 2.70 Å). S has 4 Tm (2 at 2.68 and 2 at 2.70 Å).", "Formation energy: −2.418 eV per atom, from hcp Tm (space group P6_3/mmc, with weak ferromagnetic 5d moments in r²SCAN+D4) and orthorhombic S₈ (space group Fddd).", "Magnetism: no moments survive from a start with parallel spins. Tm's 4f moment is left out, since its 4f electrons are held in the core.", "Band gap (r²SCAN+D4): 2.61 eV, direct, at Γ."]}, "run_times": {"this_calculation": ["The learned potential PET-OMat, first guess at the structure, which DFT may not use (40 atoms): 7 s on 4 vCPUs (Intel Xeon).", "Our DFT code, r²SCAN+D4 single point, 2 runs (40 atoms): 11 s (3×3×3 k-mesh, spin-polarised) and 15 s (4×4×4 k-mesh) on 16 vCPUs (AMD EPYC).", "Our DFT code, r²SCAN+D4 relaxation (40 atoms, 3×3×3 k-mesh, 4 steps): 13 s on 16 vCPUs (AMD EPYC).", "Our DFT code, r²SCAN+D4 single point with band energies, 2 runs (40 atoms, 3×3×3 k-mesh): 6 s (bands at 2 k-points) and 18 s (bands at 8 k-points) on 16 vCPUs (AMD EPYC).", "Together these used 17 vCPU-minutes."]}}